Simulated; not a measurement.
{"formula": "Na2InAlF6", "space_group": "R3", "property": "orbital make-up of the electronic states", "method": {"name": "r²SCAN, with Löwdin's projections of the states", "program": "our DFT code", "known_error": "In our tests on 61 crystals, our DFT code and VASP agreed within 0.05 eV on a centre and 1 point on a share nine times in ten, but another choice of orbitals often changes a share by 10 to 60% of itself, and typically moves a centre by 0.1 eV, or by 0.3 for an early metal's d and 0.7 for a metal's p."}, "notes": ["Our DFT code projects the states on free atoms' orbitals, made orthogonal by Löwdin's method, and our own script averages over energy, so counts and shares are approximate.", "A shell's centre is the mean energy of the middle 80% of its filled states, over all its element's atoms, and its marks are the means around their 10% and 90% points. Its count includes its share of the bonds, so a formally empty shell has one too.", "What a shell has below the lowest energy that is counted, as in the 2s bands of N, O and F, is left out, so its count can be short.", "Energies are from the valence-band top, and states are counted down to −12 eV, or −17 for In 5s. A shell may have gaps between its marks, so its centre is a mean and needn't be a level. Weight in a distant band can pull a mark far out, and the centre too.", "The shares of the highest filled and the lowest empty state are means over any states that are degenerate with them. Those within 0.3 eV can differ, since a flatter band nearby can outweigh that state.", "The rest of the states lies in shells that aren't named, such as most elements' outer s, or in no orbital, as between the atoms. Most metals' empty p shells aren't projected on, so their neighbours' counts and shares take in part of that weight.", "These states are calculated without spin–orbit coupling, which would split In 5p.", "The remaining notes are on the crystal's structure and ground state.", "The gap of a halide in r²SCAN is typically 25 to 35% too narrow, by our tests."], "values": {"filled_shells": {"In 5s": {"electrons_per_atom": 1.8, "centre_eV": -1.14, "lower_mark_eV": -5.4, "upper_mark_eV": 0.0}, "In 5p": {"electrons_per_atom": 0.4, "centre_eV": -3.96, "lower_mark_eV": -5.4, "upper_mark_eV": -0.8}, "Al 3p": {"electrons_per_atom": 0.5, "centre_eV": -5.1, "lower_mark_eV": -5.5, "upper_mark_eV": -3.3}, "F 2p": {"electrons_per_atom": 5.7, "centre_eV": -3.92, "lower_mark_eV": -5.5, "upper_mark_eV": -2.8}}, "shares_within_0.3_eV_of_the_valence_band_top_percent": {"In 5s": 64, "F 2p": 26, "In 5p": 3, "Al 3p": 1, "the rest": 5}, "shares_within_0.3_eV_of_the_conduction_band_bottom_percent": {"In 5p": 73, "F 2p": 6, "In 5s": 2, "Al 3p": 1, "the rest": 19}, "shares_of_the_highest_filled_state_percent": {"In 5s": 66, "F 2p": 25, "In 5p": 4, "Al 3p": 1, "the rest": 3}, "shares_of_the_lowest_empty_state_percent": {"In 5p": 72, "F 2p": 5, "In 5s": 1, "the rest": 22}}, "structure": {"cell": {"a": 5.586, "c": 15.927}, "sites": [["Na", "3a", 0, 0, 0], ["Na", "3a", 0, 0, 0.4645], ["In", "3a", 0, 0, 0.2092], ["Al", "3a", 0, 0, 0.663], ["F", "9b", 0.0556, 0.7725, 0.5913], ["F", "9b", 0.082, 0.3751, 0.3884]], "relaxed_in": "r²SCAN", "starting_structure": "a calculated one from the Alexandria database"}, "ground_state": {"method": "r²SCAN", "program": "our DFT code", "energy_above_hull_meV_per_atom": 72, "magnetic_order": "none"}, "run_times": {"this_property": ["Our DFT code, r²SCAN single point with density of states (10 atoms, 6×6×6 k-mesh, 12×12×12 k-mesh for the density of states): 24 s on 16 vCPUs (Intel Xeon)."]}}